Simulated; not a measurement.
{"formula": "ZnSc2F8", "space_group": "C2/m", "property": "large polarons", "method": {"name": "r²SCAN, by Fröhlich's model and Feynman's solution of it, from the band masses, the Born charges and the vibrations at Γ", "program": "dft", "known_error": "In our tests on six simple semiconductors and halides, the electrons' coupling lay within 20% of the value that follows from measurements in five (listed by Devreese, arXiv:cond-mat/0004497) and was half of it in CuCl (whose measured phonon we took from memory), and holes, edges of d or f bands and compounds of Pb, Bi or Po weren't tested."}, "notes": ["Masses are in electron masses, at the polar phonons' energy from each band edge, and α is the Fröhlich coupling. The model leaves out short-range forces, which can trap a carrier whatever its α.", "Here k is in the reciprocal vectors of the cell that is given.", "The remaining notes are on the crystal's structure and ground state.", "The gap of a halide in r²SCAN is typically 25 to 35% too narrow, by our tests."], "caution": "Some of these results are doubtful; see the notes after them.", "structure": {"cell": {"a": 8.576, "b": 6.507, "c": 4.941, "beta": 104.93}, "sites": [["Zn", "2a", 0, 0, 0], ["Sc", "4i", 0.3203, 0, 0.5704], ["F", "4i", 0.155, 0, 0.7827], ["F", "4i", 0.435, 0, 0.249], ["F", "8j", 0.1481, 0.1958, 0.2894]], "relaxed_in": "r²SCAN", "starting_structure": "a calculated one from the Alexandria database"}, "values": {"electron_frohlich_coupling": 9.85, "electron_polaron_binding_meV": null, "electron_polaron_mass_m_e": null, "hole_frohlich_coupling": null, "hole_polaron_binding_meV": null, "hole_polaron_mass_m_e": null, "mean_longitudinal_polar_phonon_meV": 60}, "ground_state": {"method": "r²SCAN", "program": "dft", "energy_above_hull_meV_per_atom": 35, "magnetic_order": "none"}, "notes_on_the_results": {"notes": ["ε∞ is 2.48 and ε₀ is 8.78, and 1/ε∞ − 1/ε₀, as a mean over directions, is 0.289. The longitudinal polar modes that screen most lie between 31 and 84 meV.", "Electrons, at the zone-boundary point k = (1, 0, −0.5): the conductivity mass is 4.8, and α uses ⟨√m⟩² = 4.9. Summed over the polar modes, α is 9.85, and with a mean phonon of 60 meV the length √(ħ/2mω) is 3.6 Å. The polaron is bound by 787 meV, and its mass is 580. The polaron's binding and mass count as no value, since so strongly coupled a carrier may well trap itself and hop, which a large polaron's model doesn't describe.", "Holes, at the zone-boundary point k = (0, 0, 0.5): the conductivity mass is 4.7, and α uses ⟨√m⟩² = 6.2. Summed over the polar modes, α is 11.07, and with a mean phonon of 60 meV the length √(ħ/2mω) is 3.2 Å. The polaron is bound by 956 meV, and its mass is 3400. With the band's anisotropy, the coupling is taken to add to the polaron's mass as α = 14.64 would in a round band. By direction and band, the masses run from about 2.0 to 16 or more, so one mass stands for them only roughly. The polaron's binding and mass are unsure, since so strongly coupled a carrier may well trap itself and hop, which a large polaron's model doesn't describe. None of these numbers for the holes counts as a value, since in r²SCAN another valley at the zone-boundary point k = (1, 0, 0), or a flat stretch of the band, lies within 0.05 eV of their edge, and the model leaves that out."]}, "run_times": {"this_property": ["r²SCAN DFPT Γ-point phonons, permittivity and Born charges with their ground state (11 atoms, 75 k-points, further k-points of its own for the field's response): 27 s on 16 vCPUs (Intel Xeon).", "r²SCAN single point with band energies, 4 runs (11 atoms, 75 k-points): from 7 s (bands at 5 k-points) to 17 s (bands at 105 k-points) on 4 vCPUs (Intel Xeon), summing to 48 s.", "Together these used 10 vCPU-minutes."]}}